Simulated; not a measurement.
{"formula": "EuSe2O5", "space_group": "P-1", "property": "orbital make-up of the electronic states", "method": {"name": "r²SCAN, with Löwdin's projections of the states", "program": "our DFT code", "known_error": "In our tests on 61 crystals, our DFT code and VASP agreed within 0.05 eV on a centre and 1 point on a share nine times in ten, but another choice of orbitals often changes a share by 10 to 60% of itself, and typically moves a centre by 0.1 eV, or by 0.3 for an early metal's d and 0.7 for a metal's p."}, "notes": ["Our DFT code projects the states on free atoms' orbitals, made orthogonal by Löwdin's method, and our own script averages over energy, so counts and shares are approximate.", "A shell's centre is the mean energy of the middle 80% of its filled states, over all its element's atoms, and its marks are the means around their 10% and 90% points. Its count includes its share of the bonds, so a formally empty shell has one too.", "What a shell has below the lowest energy that is counted, as in the 2s bands of N, O and F, is left out, so its count can be short.", "Energies are from the Fermi level, and states are counted down to −12 eV. A shell may have gaps between its marks, so its centre is a mean and needn't be a level. Weight in a distant band can pull a mark far out, and the centre too.", "Densities of states are of both spins, and are converged to about 5%, except beside narrow peaks and in dips. Those at the Fermi level are averaged over about 0.1 eV, so beside a steep edge they take in its tail.", "The rest of the states lies in shells that aren't named, such as most elements' outer s, or in no orbital, as between the atoms. Most metals' empty p shells aren't projected on, so their neighbours' counts and shares take in part of that weight.", "The d shell of Eu is wide enough to take in part of the neighbours' states, so its weight in the filled states and at the Fermi level can be too high.", "These states are calculated without spin–orbit coupling, which would split Eu 4f and Se 4p.", "The remaining notes are on the crystal's structure and ground state.", "r²SCAN can make the volume of a compound of divalent Eu 5% too small. It also binds trivalent Eu too weakly, by about 0.6 eV for each Eu atom beyond its usual error, in our test against measurement.", "r²SCAN can choose the wrong magnetic order in a metal."], "caution": "The crystal's structure or ground state is in some doubt; see the notes after the results.", "structure": {"cell": {"a": 6.873, "b": 6.922, "c": 10.825, "alpha": 82.51, "beta": 78.4, "gamma": 77.76}, "sites": [["Eu", "2i", 0.1785, 0.0983, 0.2689], ["Eu", "2i", 0.3025, 0.1475, 0.6029], ["Se", "2i", 0.0908, 0.6588, 0.1145], ["Se", "2i", 0.2115, 0.6481, 0.4624], ["Se", "2i", 0.3733, 0.2242, 0.9332], ["Se", "2i", 0.398, 0.6884, 0.7518], ["O", "2i", 0.0327, 0.2463, 0.4763], ["O", "2i", 0.032, 0.7915, 0.2404], ["O", "2i", 0.1564, 0.4033, 0.8875], ["O", "2i", 0.1777, 0.8432, 0.7374], ["O", "2i", 0.1962, 0.4334, 0.168], ["O", "2i", 0.26, 0.0617, 0.0339], ["O", "2i", 0.3187, 0.8566, 0.4513], ["O", "2i", 0.2868, 0.4973, 0.5864], ["O", "2i", 0.4389, 0.1961, 0.3591], ["O", "2i", 0.4569, 0.1176, 0.7973]], "relaxed_in": "r²SCAN", "starting_structure": "a guess, made by putting other elements into another crystal's structure, and relaxing or resizing it with learned potentials"}, "values": {"filled_shells": {"Eu 5d": {"electrons_per_atom": 0.9, "centre_eV": -5.01, "lower_mark_eV": -7.6, "upper_mark_eV": -2.8}, "Eu 4f": {"electrons_per_atom": 6.5, "centre_eV": -0.7, "lower_mark_eV": -1.1, "upper_mark_eV": -0.3}, "Se 4p": {"electrons_per_atom": 2.2, "centre_eV": -6.27, "lower_mark_eV": -8.1, "upper_mark_eV": -2.2}, "O 2p": {"electrons_per_atom": 4.7, "centre_eV": -4.48, "lower_mark_eV": -7.4, "upper_mark_eV": -2.7}}, "states_at_the_fermi_level_per_eV_per_atom": 0.69, "mean_states_per_eV_per_atom_in_ranges_from_the_fermi_level": {"−1.5 to 0 eV": 0.58, "−0.3 to 0 eV": 0.21, "0 to 0.3 eV": 0.21, "0 to 1.5 eV": 0.083}, "shares_at_the_fermi_level_percent": {"Eu 4f": 95, "O 2p": 3, "Se 4p": 1, "the rest": 1}, "states_at_the_fermi_level_per_eV_per_atom_of_its_element": {"Eu 5d": 0.02, "Eu 4f": 5.27, "Se 4p": 0.026, "O 2p": 0.032}}, "ground_state": {"method": "r²SCAN", "program": "our DFT code", "energy_above_hull_meV_per_atom": 27, "magnetic_order": "antiferromagnetic"}, "notes_on_the_results": {"notes": ["Within 1.5 eV of the Fermi level the density of states, per eV and atom and averaged over about 0.1 eV, is highest (1.98) at −0.50 eV. It stays above half of that from −0.62 to −0.43 eV. Unaveraged, it is under 0.002, as in a gap or a very light band, from about +0.77 to +1.67 eV.", "The remaining notes are on the crystal's structure and ground state.", "The crystal's relaxation moved far from the starting structure.", "Its Eu has a moment of about 6 μB, which marks it as trivalent, or nearly so. The real trivalent ion has no moment in its ground state, since its orbital moment, which is left out here, cancels its spin. r²SCAN also puts its one empty majority-spin 4f level at or just above the Fermi level, which closes any real gap or makes it far too narrow.", "The ground state's Fermi level lies less than 0.1 eV above a gap of about 0.4 eV, with 4 electrons between them for every 64 atoms, and less than 0.1 eV below a gap of about 0.6 eV, with 4 holes between them for every 64 atoms. r²SCAN puts europium's filled 4f states too high, which often closes a gap. In that functional the crystal's electrons nearly fill whole bands, so the real one may well be a semiconductor."]}, "run_times": {"this_property": ["Our DFT code, r²SCAN single point with density of states (64 atoms, 72 k-points, 420-point k-mesh for the density of states, spin-polarised): 88 min on 32 vCPUs (Intel Xeon)."]}}